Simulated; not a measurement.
{"property": "formation energy and charge levels of a defect in a 2D semiconductor or insulator", "host": "monolayer WSe₂ (2H)", "formula": "WSe2", "defect": "the atoms of CN on a site of Se", "symbol": "CN_Se", "series": ["Groups on a site of Se, in monolayer WSe₂, with what is put in changing", "Monolayers with CN on the site of an anion, with the host changing"], "method": "Plane-wave PAW DFT in our DFT code, on a free-standing monolayer that repeats only in its plane, with no symmetry and no vibrations. r²SCAN+rVV10 made 105 rough relaxations in a cell of 48 sites at one k-point, from different sites, remade bonds, random moves and net spins, and from the lowest neutral shapes among 120 relaxations in the learned potential PET-MAD and in another. r²SCAN+rVV10 relaxed the lowest few at each charge in the main cell of 108 sites at Γ, and HSE06, which has no dispersion here, relaxed the lowest few of those, and each charge's shape at the next. r²SCAN+rVV10 also tried HSE06's lowest. rev-vdW-DF2 relaxed only r²SCAN+rVV10's lowest, or failing that HSE06's. Each of these three functionals has its own lattice, which is held. Forces were brought under 0.025 eV/Å. The charges from −2 to +2 were tried. The screened hybrid is a single point on HSE06's structure. It is r²SCAN with a share of exact exchange that follows the sheet's calculated screening, from 6% at short range to 100% at long range. Spin–orbit coupling is only in the values that name it, which are single points with any moment along the normal. Each listed charge's lowest state in the main cell was tested by our DFT code's search for lower electronic states. A charged cell is corrected to a lone defect by our own form of the dielectric-slab correction (after Komsa and others, Phys. Rev. X 4, 031044), with r²SCAN+rVV10's static polarisabilities and the far atoms' potentials.", "lab_check_and_known_error": "This kind missed its lab check for levels, sites and ionisation energies, and passed it for the type of doping. The levels were measured by tunnelling in Mo and W dichalcogenides on substrates, while these sheets are free, and are themselves uncertain by 0.1 to 0.35 eV. With spin–orbit shifts added, HSE06's one-electron levels missed 21 measured depths by 0.30 eV on average (14% of the gap, against a mark of 10%), mostly by being shallower, and ordered 87% of clearly different pairs rightly. Its charge transition levels missed 12 by 0.29 eV (15%), the screened hybrid's by 0.27 (14%), and both ordered only 55% rightly. HSE06 had the measured type of doping in 24 of 26 cases, and the site, shape or spin in 10 of 14, some of them measured on thicker crystals, and two hosts' ionisation energies missed by 3% on average. Before doubtful measurements were set aside those were 25 of 29, 10 of 15 and, for three hosts, 6%. No formation energy was checked against a measurement. In r²SCAN+rVV10, and mostly in Mo and W dichalcogenides, a cell about twice as large moved formation energies and levels by 0.02 eV on average (under 1% of the mean energy or gap), though a shallow carrier's can move by 0.2. In that functional VASP repeated 49 formation energies to 0.02 eV on average (0.7% of their mean size), and 99 levels to under 0.01 eV (0.3% of the gap). In 59 cases from across this kind, a search with three times the starts found an HSE06 state that was over 0.1 eV lower (4% of a typical gap) at 10 of 195 charges, by up to 0.85 eV, though at none in a Mo or W dichalcogenide.", "definitions": "A defect counts as named while its guests stay near their sites and no other atom leaves its own by most of a bond. Other defects of the same atoms, such as swaps, weren't searched in full. Charge transition levels are thermodynamic, between the lowest shapes and spins found at each charge, and include the weakly screened energy of charging a sheet in vacuum. Of the band gaps, only the screened hybrid's and G₀W₀'s have that energy too, so a level just beyond another method's edge (a negative depth) can be inside a free sheet's gap. The screened hybrid's depths can be a few tenths of an eV too large, as its gap is mostly wider than G₀W₀'s and lacks spin–orbit coupling. A substrate or a dielectric would narrow the gap, and make donors and acceptors shallower. A carrier spreads over the cell if its mean weight on the outer half of the atoms is over 60% of that on all. A charge that is only such a carrier isn't counted, and a method that doesn't hold a charge has no value for its levels. A defect that is positive at mid-gap acts as a donor, and one that is negative as an acceptor, while a neutral one may still be a deep trap. There two charges are given where a level lies within 0.1 eV, and a neutral defect's spread carrier counts as given up. The screening length is 2π times the in-plane polarisability. One-electron levels are Kohn–Sham eigenvalues above that method's valence band, aligned by the far atoms with no charge correction. They're among the ten bands on either side of the last filled one, less those that spread over the cell. Without spin or spin–orbit coupling each holds two electrons. HSE06's solid reservoirs have r²SCAN+rVV10's cells, which are scaled to its own minimum unless they hold layers, chains or molecules. In a limit that is rich in one of the host's elements, the monolayer sets the other's, and no further compound is considered. A method in which the monolayer is unstable against its elements has no such limits. Heights count from the bent sheet, and nearest atoms are in Å from the defect's middle, with z along the normal. Moments are Hirshfeld's. A small v is a vacancy.", "notes": ["At the charge +2, r²SCAN+rVV10 didn't hold a further hole at the defect.", "At the charge -2, HSE06 didn't hold a further electron at the defect."], "host_values": {"lattice_constants_Å": {"HSE06": [3.287], "r²SCAN+rVV10": [3.299], "rev-vdW-DF2": [3.304]}, "bonds_in_HSE06_Å": {"W–Se": [2.52]}, "band_gap_eV": {"HSE06": 2.08, "screened hybrid": 2.58, "r²SCAN+rVV10": 1.7, "rev-vdW-DF2": 1.6, "r²SCAN+rVV10 with spin–orbit coupling": 1.41, "G₀W₀ from r²SCAN, on HSE06's structure": 2.35}, "valence_band_from_the_vacuum_eV": {"HSE06": -5.47, "screened hybrid": -5.77, "r²SCAN+rVV10": -5.34, "rev-vdW-DF2": -5.31, "r²SCAN+rVV10 with spin–orbit coupling": -5.09}, "static_screening_length_in_r²SCAN+rVV10_Å": 44.1, "formation_energy_eV_per_formula_unit": {"HSE06": -1.94, "r²SCAN+rVV10": -1.62, "rev-vdW-DF2": -1.48}}, "formation_energy_when_neutral_eV": {"from graphite, N₂ gas and solid Se (P3_121)": {"HSE06": 3.59, "r²SCAN+rVV10": 3.22, "rev-vdW-DF2": 3.08}, "on the two limits": "They are lower bounds, since a guest's own compounds with the host's elements may form first, which can raise them by several eV.", "W-rich, with C from graphite and N from N₂ gas": {"HSE06": 2.62, "r²SCAN+rVV10": 2.41, "rev-vdW-DF2": 2.34}, "Se-rich, with C from graphite and N from N₂ gas": {"HSE06": 3.59, "r²SCAN+rVV10": 3.22, "rev-vdW-DF2": 3.08}}, "charge_with_the_Fermi_level_at_mid_gap": {"HSE06": "0", "screened hybrid": "0", "r²SCAN+rVV10": "0", "rev-vdW-DF2": "0"}, "charges_stable_within_the_gap": {"HSE06": [1, 0, -1], "screened hybrid": [1, 0, -1]}, "charge_transition_levels": [{"transition": "(+1/0)", "from_the_vacuum_eV": {"HSE06": -4.68, "screened hybrid": -4.75, "r²SCAN+rVV10": -4.73, "rev-vdW-DF2": -4.74, "r²SCAN+rVV10 with spin–orbit coupling": -4.73}, "above_the_valence_band_eV": {"HSE06": 0.8, "screened hybrid": 1.02, "r²SCAN+rVV10": 0.61, "rev-vdW-DF2": 0.57, "r²SCAN+rVV10 with spin–orbit coupling": 0.36}, "below_the_conduction_band_eV": {"HSE06": 1.28, "screened hybrid": 1.56, "r²SCAN+rVV10": 1.09, "rev-vdW-DF2": 1.02, "r²SCAN+rVV10 with spin–orbit coupling": 1.05}}, {"transition": "(0/-1)", "from_the_vacuum_eV": {"HSE06": -3.73, "screened hybrid": -3.82, "r²SCAN+rVV10": -3.82, "rev-vdW-DF2": -3.79, "r²SCAN+rVV10 with spin–orbit coupling": -3.81}, "above_the_valence_band_eV": {"HSE06": 1.74, "screened hybrid": 1.94, "r²SCAN+rVV10": 1.53, "rev-vdW-DF2": 1.52, "r²SCAN+rVV10 with spin–orbit coupling": 1.28}, "below_the_conduction_band_eV": {"HSE06": 0.33, "screened hybrid": 0.63, "r²SCAN+rVV10": 0.17, "rev-vdW-DF2": 0.08, "r²SCAN+rVV10 with spin–orbit coupling": 0.13}}], "agreement_of_the_methods": "HSE06, r²SCAN+rVV10 and rev-vdW-DF2 agree on the sign of the formation energy from the elements, and span 0.51 eV, or 14% of the largest. HSE06, screened hybrid, r²SCAN+rVV10 and rev-vdW-DF2 agree on its charge at mid-gap. From the vacuum, the 4 functionals' (+1/0) levels span 0.07 eV, or 3% of HSE06's gap. From the vacuum, the 4 functionals' (0/-1) levels span 0.09 eV, or 4% of HSE06's gap.", "states": [{"charge": 1, "method": "HSE06", "net_spin_μB": 0, "structure": "One C lies 0.55 Å inwards and 0.46 Å sideways from a site of Se, with 1 N at 1.21 Å and 3 W at 1.96 and 2.39 (×2) Å. One N lies 0.62 Å sideways from a site of Se, with 1 C at 1.21 Å and 2 W at 2.29 Å.", "Bader_charges_e": ["C +0.35", "N -1.38"], "one_electron_levels_in_the_gap_eV": {"HSE06": ["2.02 (×2): empty, 52% on W, 39% on Se, 5% on N"], "r²SCAN+rVV10 with spin–orbit coupling": ["1.22 (×2): empty", "1.31 (×2): empty", "1.37 (×2): empty"]}, "charge_correction_eV": 0.73, "nearest_atoms": ["C 0.00 -0.54 1.11", "N 0.00 0.54 1.67", "W 0.00 -2.09 -0.09", "W -1.59 0.91 0.05", "W 1.59 0.91 0.05", "Se 0.00 -0.06 -1.68", "Se -1.66 2.83 1.68", "Se 1.66 2.83 1.68", "Se 1.64 -2.97 1.63", "Se -1.64 -2.97 1.63", "Se 3.24 -0.09 1.69", "Se -3.24 -0.09 1.69", "W 0.00 3.74 0.01", "W 3.28 -1.99 0.00", "W -3.27 -1.99 0.00"]}, {"charge": 0, "method": "HSE06", "net_spin_μB": 1, "structure": "One C lies 0.51 Å inwards and 0.14 Å sideways from a site of Se, with 1 N at 1.24 Å and 3 W at 2.16 (×2) and 2.26 Å. One N lies 0.46 Å outwards and 0.62 Å sideways from a site of Se, with 1 C at 1.24 Å and 1 W at 2.40 Å.", "largest_moments_μB": ["N 0.48", "W 0.23", "W 0.23"], "Bader_charges_e": ["C +0.07", "N -1.09"], "one_electron_levels_in_the_gap_eV": {"HSE06": ["0.23: up, filled, 45% on W, 24% on Se, 21% on N, 11% on C", "1.93: up, empty, 61% on W, 29% on Se, 6% on N", "1.95 (×2): down, empty, 56% on W, 26% on Se, 15% on N"], "r²SCAN+rVV10 with spin–orbit coupling": ["0.15: filled", "1.20: empty", "1.27: empty", "1.31: empty"]}, "nearest_atoms": ["C 0.33 -0.19 1.12", "N -0.33 0.19 2.10", "W 0.22 -1.98 -0.08", "W 1.82 0.80 -0.08", "W -1.38 0.80 0.03", "Se -1.43 2.74 1.65", "Se -3.09 -0.13 1.65", "Se 0.19 -0.11 -1.77", "Se 1.83 -2.92 1.61", "Se 3.45 -0.12 1.61", "Se 1.83 2.67 1.63", "Se -1.39 -2.92 1.63", "W 3.49 -2.01 -0.05"], "next_states_found": [{"higher_by_eV": {"HSE06": 0.51}, "net_spin_μB": 1, "structure": "One C lies 0.64 Å inwards and 0.49 Å sideways from a site of Se, with 1 N at 1.22 Å and 3 W at 1.98, 2.39 and 2.44 Å. One N lies 0.09 Å inwards and 0.60 Å sideways from a site of Se, with 1 C at 1.22 Å and 2 W at 2.23 and 2.25 Å."}]}, {"charge": -1, "method": "HSE06", "net_spin_μB": 2, "structure": "One C lies 0.45 Å inwards from a site of Se, with 1 N at 1.25 Å and 3 W at 2.22 Å. One N lies 0.80 Å outwards from a site of Se, with 1 C at 1.25 Å.", "largest_moments_μB": ["N 0.94", "W 0.33", "W 0.33", "W 0.33", "W -0.06", "W -0.06", "W -0.06"], "Bader_charges_e": ["C -0.07", "N -0.97"], "one_electron_levels_in_the_gap_eV": {"HSE06": ["0.63 (×2): up, filled, 45% on W, 24% on N, 21% on Se, 10% on C"], "r²SCAN+rVV10 with spin–orbit coupling": ["0.53 (×2): filled"]}, "charge_correction_eV": 0.8, "nearest_atoms": ["C 0.00 0.00 1.15", "N 0.00 0.00 2.40", "W -1.59 0.92 -0.10", "W 0.00 -1.84 -0.09", "W 1.59 0.92 -0.09", "Se 0.00 0.00 -1.82", "Se -1.61 2.78 1.61", "Se 1.60 -2.79 1.61", "Se 3.22 0.00 1.61", "Se 1.61 2.78 1.61", "Se -1.60 -2.79 1.61", "Se -3.21 0.00 1.61"], "next_states_found": [{"higher_by_eV": {"HSE06": 0.23}, "net_spin_μB": 2, "structure": "One C lies 0.53 Å inwards and 0.22 Å sideways from a site of Se, with 1 N at 1.26 Å and 3 W at 2.13 (×2) and 2.16 Å. One N lies 0.46 Å outwards and 0.56 Å sideways from a site of Se, with 1 C at 1.26 Å and 1 W at 2.31 Å."}, {"higher_by_eV": {"HSE06": 0.25}, "net_spin_μB": 0, "structure": "One C lies 0.43 Å inwards from a site of Se, with 1 N at 1.24 Å and 3 W at 2.22 (×2) and 2.27 Å. One N lies 0.81 Å outwards from a site of Se, with 1 C at 1.24 Å. Its moments are opposed (a broken-symmetry state), so this isn't a true gap between multiplets."}]}], "lowest_neutral_shapes_of_the_search": [{"method": "r²SCAN+rVV10, roughly, in the small cell", "above_the_lowest_eV": 0.0, "net_spin_μB": 1, "structure": "One C lies 0.51 Å inwards and 0.14 Å sideways from a site of Se, with 1 N at 1.24 Å and 3 W at 2.17 (×2) and 2.26 Å. One N lies 0.47 Å outwards and 0.61 Å sideways from a site of Se, with 1 C at 1.24 Å and 1 W at 2.41 Å."}, {"method": "r²SCAN+rVV10, roughly, in the small cell", "above_the_lowest_eV": 0.49, "net_spin_μB": 1, "structure": "One C lies 0.64 Å inwards and 0.49 Å sideways from a site of Se, with 1 N at 1.22 Å and 3 W at 1.97, 2.36 and 2.44 Å. One N lies 0.08 Å inwards and 0.60 Å sideways from a site of Se, with 1 C at 1.22 Å and 2 W at 2.23 and 2.25 Å."}, {"method": "r²SCAN+rVV10, roughly, in the small cell", "above_the_lowest_eV": 1.13, "net_spin_μB": 1, "structure": "One C lies 0.39 Å outwards and 0.50 Å sideways from a site of Se, with 1 N at 1.25 Å and 2 W at 2.48 and 2.64 Å. From it, that site's other neighbours are 1 W at 3.24 Å. One N lies 0.57 Å inwards and 0.28 Å sideways from a site of Se, with 1 C at 1.25 Å and 3 W at 2.03, 2.18 and 2.21 Å."}, {"method": "r²SCAN+rVV10, roughly, in the small cell", "above_the_lowest_eV": 1.94, "net_spin_μB": 1, "structure": "One C lies in the sheet's middle plane, in a hollow, with 3 W at 1.97 and 2.08 (×2) Å. One N lies 0.69 Å inwards and 0.17 Å sideways from a site of Se, with 3 W at 2.00, 2.03 and 2.05 Å."}], "run_times": ["r²SCAN+rVV10 single point in our DFT code (48 atoms): 18 s on 4 vCPUs (AMD EPYC).", "r²SCAN+rVV10 rough relaxations of the search, up to eight in turn, in our DFT code, 22 runs (49 atoms): 208 to 3,849 s each on 4 vCPUs (AMD EPYC, Intel Xeon).", "relaxations with a learned potential, and not DFT (49 atoms): 9 s on one shared H100.", "relaxations with the learned potential PET-MAD, and not DFT (49 atoms): 172 s on 16 vCPUs (AMD EPYC).", "r²SCAN+rVV10 single point in our DFT code, 5 runs (108 to 109 atoms): 47 to 326 s each on 16 vCPUs (AMD EPYC, Intel Xeon).", "r²SCAN+rVV10 relaxation in our DFT code, 10 runs (109 atoms): 130 to 2,141 s each on 16 vCPUs (AMD EPYC, Intel Xeon).", "HSE06 single point in our DFT code (108 atoms): 17 s on one H200.", "HSE06 relaxation in our DFT code, 7 runs (109 atoms): 15 to 50 s each on one H100.", "HSE06 relaxation in our DFT code (109 atoms): 590 s on 16 vCPUs (AMD EPYC).", "HSE06 relaxation in our DFT code, 2 runs (109 atoms): 18 to 27 s each on one H200.", "HSE06 search for a lower electronic state in our DFT code, 2 runs (109 atoms): 54 to 71 s each on one H100.", "r²SCAN+rVV10 search for a lower electronic state in our DFT code, 4 runs (109 atoms): 301 to 1,792 s each on 16 vCPUs (AMD EPYC, Intel Xeon, Intel Xeon 6975P-C).", "screened hybrid single point in our DFT code (108 atoms): 36 s on one H200.", "screened hybrid single point with a search for a lower electronic state in our DFT code, 2 runs (109 atoms): 60 to 137 s each on one H100.", "rev-vdW-DF2 single point in our DFT code (108 atoms): 42 s on 16 vCPUs (AMD EPYC).", "rev-vdW-DF2 relaxation with a search for a lower electronic state in our DFT code, 3 runs (109 atoms): 166 to 363 s each on 16 vCPUs (AMD EPYC, Intel Xeon).", "r²SCAN+rVV10 spin–orbit single point in our DFT code (108 atoms): 15 s on one H200.", "r²SCAN+rVV10 spin–orbit single point with a search for a lower electronic state in our DFT code, 2 runs (109 atoms): 30 to 57 s each on one H100.", "HSE06 search for a lower electronic state in our DFT code (109 atoms): 54 s on one H200.", "screened hybrid single point with a search for a lower electronic state in our DFT code (109 atoms): 135 s on one H200.", "r²SCAN+rVV10 spin–orbit single point with a search for a lower electronic state in our DFT code (109 atoms): 50 s on one H200."]}